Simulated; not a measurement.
{"material": "monolayer WSe₂ on Nb(110)", "family": "contacts to monolayer semiconductors", "design": {"channel": "WSe2", "contact": "Nb", "face": null}, "system": "monolayer WSe₂ on Nb(110)", "channel": "WSe₂", "contact": "Nb", "contact_structure": "bcc", "contact_face": "(110)", "method": "One unstrained sheet on a slab of the contact, relaxed in r²SCAN+rVV10 by our DFT code, with 0.1 eV of Gaussian smearing, from a structure that the learned potential PET-MAD had chosen and relaxed. The free sheet's HSE06 band edges, with spin–orbit shifts from r²SCAN in VASP, are placed by the electrostatic potential at the sheet's innermost atoms. The values are the cells' weighted mean.", "check_against_measurements": {"summary": "Against published spectra of 18 monolayers on clean conductors (such as those of Bruix et al.), hole barriers were 0.20 eV off (root mean square, and 0.64 at worst), and the change from one channel to another 0.13 eV off, while three monolayer transistors' electron barriers (Xing et al. and Liu et al.) were 0.16 to 0.63 eV under the calculated ones. The change from one contact to another is much less sure: in those spectra it was 0.23 eV off, no better than predicting no change (0.20), and in devices, mostly of thicker flakes that were calculated as one sheet, it was 0.34 eV off against 0.42, a gain that rests on one laboratory's series, with only 5 of 14 large calculated changes measured at half their size or more. One more measured contact gave no result, as its relaxation didn't settle. A later comparison, with one spectrum each of MoSSe, WSSe, PtTe₂, phosphorene, arsenene and PbI₂ (such as that of Sakano et al.), was worse: their hole barriers were 0.38 eV off (0.73 for phosphorene), and a change of channel 0.41 eV, against 0.73 for predicting none. Beyond those, only the dichalcogenides of Mo and W, PtSe₂, InSe and GaSe were compared. The other properties, the metallic compounds and most of the other contacts weren't.", "properties": {"electron barrier": {"bar": "missed, with an error of 0.23 eV in a change of contact in spectra, against 0.20 for predicting no change, though it met the bar in devices and, over all the spectra, for a change of channel", "least_change_taken_as_resolved": "0.45 eV"}, "hole barrier": {"bar": "missed, with an error of 0.23 eV in a change of contact in spectra, against 0.20 for predicting no change, though it met the bar in devices and, over all the spectra, for a change of channel", "least_change_taken_as_resolved": "0.45 eV"}}, "failed": {"a barrier's change between two contacts, against spectra": "an error in a change of 0.23 eV, against a bar of 0.40 and 0.20 for predicting no change, though it beat that against devices"}}, "limits": "This is an ideal, clean and static contact to an undoped sheet, unlike a metal that is evaporated straight onto one. The free sheet's edges are moved rigidly, which leaves out the contact's screening of the gap and the mixing of their states. Barriers read from transistors can be far lower. Only pure Fe, Co and Ni have spin, and no charge density wave is looked for, though a contact's free top layer can relax into one. The sheet can shift one thin slab's work function by up to about 0.3 eV.", "caution": "Some of these results are doubtful; see the notes after them.", "definitions": "The electron barrier is the sheet's conduction edge less the Fermi level, and the hole barrier the Fermi level less its valence edge. The spacing is between the two facing planes of atoms. The work of separation parts the two without letting either relax.", "free_sheet": {"structure": "2H", "lattice_A": [3.299, 3.299], "ionisation_energy_eV": 5.229, "electron_affinity_eV": 3.48}, "values": {"electron_barrier_eV": 0.731, "hole_barrier_eV": 1.018, "work_function_of_slab_underside_eV": 4.618, "vacuum_level_change_on_adding_sheet_eV": -0.438, "rigid_work_of_separation_J_per_m2": 1.388, "spacing_between_outer_planes_A": 2.445}, "cells": [{"contact_thickness": "4 planes", "contact_strains": [0.0218, 0.0012], "area_A2": 47.12, "weight": 0.5, "values": {"electron_barrier_eV": 0.733, "hole_barrier_eV": 1.017, "work_function_of_slab_underside_eV": 4.62, "vacuum_level_change_on_adding_sheet_eV": -0.439, "rigid_work_of_separation_J_per_m2": 1.367, "spacing_between_outer_planes_A": 2.449}, "largest_force_eV_per_A": 0.028, "structure_from_learned_potential": {"cell_A": [[0.0, 5.714, 0.0], [-8.247, -2.857, 0.0], [0.0, 0.0, 26.676]], "symbols": ["W", "Se", "Se", "W", "Se", "Se", "W", "Se", "Se", "W", "Se", "Se", "W", "Se", "Se", "Nb", "Nb", "Nb", "Nb", "Nb", "Nb", "Nb", "Nb", "Nb", "Nb", "Nb", "Nb", "Nb", "Nb", "Nb", "Nb", "Nb", "Nb", "Nb", "Nb", "Nb", "Nb", "Nb", "Nb"], "positions_A": [[-9.226, 2.306, 17.98], [-9.229, 4.209, 19.633], [-9.216, 4.204, 16.166], [-5.946, 2.291, 18.011], [-5.96, 4.21, 19.668], [-5.908, 4.203, 16.368], [-7.596, 5.172, 17.972], [-7.6, 7.056, 19.656], [-7.571, 7.088, 16.235], [-2.63, 2.291, 17.974], [-2.607, 4.188, 19.663], [-2.649, 4.23, 16.344], [-4.271, 5.166, 18.033], [-4.271, 7.082, 19.676], [-4.317, 7.027, 16.311], [-5.46, 0.971, 13.843], [-2.751, 1.903, 13.975], [0.013, 2.848, 13.858], [-5.532, -1.884, 13.783], [-2.727, -0.984, 13.765], [0.007, -0.026, 13.894], [-6.872, 1.904, 11.569], [-4.124, 2.857, 11.569], [-1.374, 3.809, 11.569], [-6.872, -0.952, 11.569], [-4.124, 0.0, 11.569], [-1.374, 0.952, 11.569], [0.0, 0.0, 9.214], [-5.498, -1.904, 9.214], [-2.749, -0.952, 9.214], [0.0, 2.857, 9.214], [-5.498, 0.952, 9.214], [-2.749, 1.904, 9.214], [-1.374, 0.952, 7.0], [-6.872, -0.952, 7.0], [-4.124, 0.0, 7.0], [-1.374, 3.809, 7.0], [-6.872, 1.904, 7.0], [-4.124, 2.857, 7.0]]}, "structure_after_dft": {"cell_A": [[0.0, 5.714, 0.0], [-8.247, -2.857, 0.0], [0.0, 0.0, 26.676]], "symbols": ["W", "Se", "Se", "W", "Se", "Se", "W", "Se", "Se", "W", "Se", "Se", "W", "Se", "Se", "Nb", "Nb", "Nb", "Nb", "Nb", "Nb", "Nb", "Nb", "Nb", "Nb", "Nb", "Nb", "Nb", "Nb", "Nb", "Nb", "Nb", "Nb", "Nb", "Nb", "Nb", "Nb", "Nb", "Nb"], "positions_A": [[-9.256, 2.282, 17.968], [-9.255, 4.2, 19.601], [-9.217, 4.193, 16.149], [-5.968, 2.273, 17.999], [-5.975, 4.194, 19.649], [-5.919, 4.19, 16.338], [-7.603, 5.16, 17.962], [-7.623, 7.044, 19.641], [-7.587, 7.063, 16.205], [-2.657, 2.298, 17.946], [-2.631, 4.179, 19.644], [-2.682, 4.227, 16.304], [-4.286, 5.16, 18.028], [-4.289, 7.079, 19.653], [-4.339, 7.024, 16.268], [-5.445, 0.962, 13.774], [-2.768, 1.92, 13.935], [0.001, 2.863, 13.797], [-5.538, -1.889, 13.75], [-2.723, -0.981, 13.721], [0.02, -0.002, 13.848], [-6.872, 1.904, 11.571], [-4.124, 2.857, 11.571], [-1.374, 3.809, 11.571], [-6.872, -0.952, 11.571], [-4.124, 0.0, 11.571], [-1.374, 0.952, 11.571], [0.0, 0.0, 9.25], [-5.498, -1.904, 9.25], [-2.749, -0.952, 9.25], [0.0, 2.857, 9.25], [-5.498, 0.952, 9.25], [-2.749, 1.904, 9.25], [-1.374, 0.952, 7.077], [-6.872, -0.952, 7.077], [-4.124, 0.0, 7.077], [-1.374, 3.809, 7.077], [-6.872, 1.904, 7.077], [-4.124, 2.857, 7.077]]}}, {"contact_thickness": "5 planes", "contact_strains": [0.0218, 0.0012], "area_A2": 47.12, "weight": 0.5, "values": {"electron_barrier_eV": 0.73, "hole_barrier_eV": 1.019, "work_function_of_slab_underside_eV": 4.617, "vacuum_level_change_on_adding_sheet_eV": -0.437, "rigid_work_of_separation_J_per_m2": 1.41, "spacing_between_outer_planes_A": 2.442}, "largest_force_eV_per_A": 0.018, "structure_from_learned_potential": {"cell_A": [[0.0, 5.714, 0.0], [-8.247, -2.857, 0.0], [0.0, 0.0, 28.975]], "symbols": ["W", "Se", "Se", "W", "Se", "Se", "W", "Se", "Se", "W", "Se", "Se", "W", "Se", "Se", "Nb", "Nb", "Nb", "Nb", "Nb", "Nb", "Nb", "Nb", "Nb", "Nb", "Nb", "Nb", "Nb", "Nb", "Nb", "Nb", "Nb", "Nb", "Nb", "Nb", "Nb", "Nb", "Nb", "Nb", "Nb", "Nb", "Nb", "Nb", "Nb", "Nb"], "positions_A": [[-7.599, -0.544, 20.273], [-7.603, 1.341, 21.957], [-7.575, 1.372, 18.538], [-4.274, -0.55, 20.332], [-4.274, 1.366, 21.975], [-4.319, 1.312, 18.611], [-5.949, 2.289, 20.31], [-5.961, 4.208, 21.969], [-5.911, 4.202, 18.668], [-0.982, -0.553, 20.281], [-0.985, 1.35, 21.933], [-0.972, 1.345, 18.47], [-2.632, 2.29, 20.274], [-2.611, 4.187, 21.964], [-2.652, 4.227, 18.645], [-5.461, 0.971, 16.136], [-2.751, 1.905, 16.27], [0.012, 2.848, 16.153], [-5.532, -1.885, 16.076], [-2.727, -0.98, 16.059], [0.007, -0.025, 16.188], [-6.872, 1.904, 13.882], [-4.124, 2.857, 13.882], [-1.374, 3.809, 13.882], [-6.872, -0.952, 13.882], [-4.124, 0.0, 13.882], [-1.374, 0.952, 13.882], [0.0, 0.0, 11.55], [-5.498, -1.904, 11.55], [-2.749, -0.952, 11.55], [0.0, 2.857, 11.55], [-5.498, 0.952, 11.55], [-2.749, 1.904, 11.55], [-1.374, 0.952, 9.203], [-6.872, -0.952, 9.203], [-4.124, 0.0, 9.203], [-1.374, 3.809, 9.203], [-6.872, 1.904, 9.203], [-4.124, 2.857, 9.203], [-2.749, 1.904, 7.0], [0.0, 2.857, 7.0], [-5.498, 0.952, 7.0], [-2.749, -0.952, 7.0], [0.0, 0.0, 7.0], [-5.498, -1.904, 7.0]]}, "structure_after_dft": {"cell_A": [[0.0, 5.714, 0.0], [-8.247, -2.857, 0.0], [0.0, 0.0, 28.975]], "symbols": ["W", "Se", "Se", "W", "Se", "Se", "W", "Se", "Se", "W", "Se", "Se", "W", "Se", "Se", "Nb", "Nb", "Nb", "Nb", "Nb", "Nb", "Nb", "Nb", "Nb", "Nb", "Nb", "Nb", "Nb", "Nb", "Nb", "Nb", "Nb", "Nb", "Nb", "Nb", "Nb", "Nb", "Nb", "Nb", "Nb", "Nb", "Nb", "Nb", "Nb", "Nb"], "positions_A": [[-7.598, -0.55, 20.256], [-7.62, 1.335, 21.933], [-7.59, 1.357, 18.501], [-4.283, -0.552, 20.324], [-4.286, 1.368, 21.949], [-4.34, 1.312, 18.562], [-5.963, 2.28, 20.294], [-5.972, 4.198, 21.947], [-5.916, 4.195, 18.635], [-1.014, -0.571, 20.264], [-1.006, 1.348, 21.895], [-0.966, 1.339, 18.439], [-2.657, 2.3, 20.238], [-2.63, 4.179, 21.941], [-2.68, 4.23, 18.599], [-5.442, 0.962, 16.073], [-2.762, 1.923, 16.24], [0.001, 2.861, 16.098], [-5.544, -1.879, 16.052], [-2.728, -0.977, 16.02], [0.019, -0.003, 16.151], [-6.872, 1.904, 13.842], [-4.124, 2.857, 13.842], [-1.374, 3.809, 13.842], [-6.872, -0.952, 13.842], [-4.124, 0.0, 13.842], [-1.374, 0.952, 13.842], [0.0, 0.0, 11.575], [-5.498, -1.904, 11.575], [-2.749, -0.952, 11.575], [0.0, 2.857, 11.575], [-5.498, 0.952, 11.575], [-2.749, 1.904, 11.575], [-1.374, 0.952, 9.26], [-6.872, -0.952, 9.26], [-4.124, 0.0, 9.26], [-1.374, 3.809, 9.26], [-6.872, 1.904, 9.26], [-4.124, 2.857, 9.26], [-2.749, 1.904, 7.082], [0.0, 2.857, 7.082], [-5.498, 0.952, 7.082], [-2.749, -0.952, 7.082], [0.0, 0.0, 7.082], [-5.498, -1.904, 7.082]]}}], "notes_on_the_results": {"notes": ["the sheet is chemically bound, by over 1 J/m², so mixed states may lie in its gap, and the barriers only say where the free sheet's edges would lie"]}, "run_times": ["starting structure from the learned potential PET-MAD, 2 runs (39 to 45 atoms): 42 to 44 s each on 16 vCPUs (AMD EPYC).", "r²SCAN+rVV10 relaxation in our DFT code, 2 runs (39 to 45 atoms): 87 to 141 s each on 16 vCPUs (AMD EPYC).", "r²SCAN+rVV10 single point in our DFT code, 2 runs (39 to 45 atoms): 149 to 150 s each on 16 vCPUs (AMD EPYC).", "r²SCAN+rVV10 single points on the whole and its two parts in our DFT code, 2 runs (39 to 45 atoms): 114 to 204 s each on 16 vCPUs (AMD EPYC, Intel Xeon)."]}